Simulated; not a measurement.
{"subject": "A step of wet etching: the Ge–H bond of GeH(GeH₃)₂–H, attacked in water by F⁻ with NH₄⁺, with 3 further water molecules", "context": "The cluster is a free molecule that stands for one site of germanium, with no lattice to hold it. The etchant is met in ammonium fluoride. Clusters and etchants are crossed systematically, so this needn't be a workable etch, and one step's rate isn't a film's etch rate.", "cluster_smiles": "[GeH3][GeH:1]([GeH3])[H:2]", "etchant_smiles": "[F-:3].[NH4+]", "numbered_atoms": "1 is the centre, 2 leaves it, and 3 or an atom like it attacks. Protons on N, O, S and halogens are free to move, so the names are of the starting forms.", "total_charge": 0, "method": {"search": "A learned potential (OrbMol-v2), with a correction for the solvent that we fitted to DFT, searched at random for the complexes, intermediates and saddles, with protons passing directly or by way of the other molecules. It kept only paths on which the named etchant breaks the named bond, though a water may bind the centre too, and which leave the cluster's other bonds whole. So an attack by another of the molecules, on another bond or on a capping group may be faster. Most of that search ran on a quicker network that we taught to copy the potential, which then refined the lowest. All structures are closed shells, so no path by way of radicals, or of the solid's own electrons and holes, was searched.", "structures_and_vibrations": "B3LYP-D4 in PySCF, in a C-PCM continuum of water with SMD's radii (but at least 2 Å for metals), then converged the lowest candidates, followed each saddle downhill to both its ends by relaxations in short steps, and gave the vibrations, by differences of its forces. Its basis is def2-SVP on H to F, and def2-TZVP on heavier atoms without the main groups' f functions, with diffuse functions on N, chalcogens and halogens. Every structure, vibration and energy here is from DFT or beyond. ", "energies": "Final energies are single points by PySCF, in the def2-TZVPD basis with density fitting, in SMD's continuum of water at 25 °C, with SMD18's radii for Br and I and at least 2 Å for each metal. Elements past Kr have def2's scalar-relativistic core potentials, and there is no other relativity, no spin–orbit coupling and no counterpoise correction. The second continuum is C-PCM, with 1.2 times the van der Waals radii (1.32 Å for H, and at least 2.4 Å for metals) and no surface tensions. The values in a vacuum are on the same structures. There most ions with two or more negative charges don't bind their last electrons, which only the basis holds in. CCSD(T) is a composite estimate of its basis limit in a vacuum, with ωB97M-V's solvation energy added: Hartree–Fock in quadruple zeta, MP2's correlation extrapolated from triple and quadruple zeta (both by PySCF), and Psi4's DLPNO-CCSD(T) less its local MP2 in triple zeta, with its normal cut-offs, but for a tight one on pairs and looser ones on triples. The bases are jun-cc-pV(n+d)Z for H, B to F and Al to Cl, cc-pwCVnZ for the d block, and aug-cc-pwCVnZ less its highest diffuse shell for the heavier p block, with core potentials from Cu on. The d block's outer cores and the heavier p block's d shells are correlated, and other cores are frozen. On 14 small reactions of ours, the local approximation was 0.014 eV (0.6% of their mean size) from canonical CCSD(T) on average, and at most 0.04 eV (3%), and bound every complex a little too weakly.", "charges_and_bond_orders": "Charges, Wiberg's bond orders (both in intrinsic atomic orbitals) and frontier levels are ωB97M-V's in SMD. Atoms are numbered by their lines in that point's own structure, and angles are in degrees.", "free_energies": "A free energy adds to each method's energy the zero-point and thermal terms of a rigid rotor and harmonic oscillator, with Grimme's free-rotor entropy for soft modes, at 1 mol/L. Each state is the lowest arrangement that was found for it, with no symmetry number or entropy of conformers, so values are for one bond. Changes of conformer and of hydrogen bonds, the moves of protons away from an intermediate's centre or within the reactants' and products' complexes, and a metal's uptake of water are all taken to be fast.", "barriers_and_rates": "The barrier is the largest rise in free energy along the path, from the separate reactants, their complex, or any intermediate that is reached before that rise's top. B3LYP-D4, with estimated thermal terms, judges which minima off the path are so reached. But where such a minimum seemed deep enough to raise the barrier, and its way in lay within about 30 kJ/mol of that top, ωB97M-V at 25 °C settles it for all methods. Every method's barrier is along the path that is lowest by ωB97M-V, which needn't be its own lowest. Rates are Eyring's, with no tunnelling or recrossing. The continuum is that of pure water at 25 °C at every temperature, which is a rough stand-in for a hot or concentrated bath, and its own entropy is counted in the energy. Bringing molecules together costs a gas's entropy here, so a barrier from the separate reactants probably grows too fast with temperature, by roughly 15 kJ/mol in 100 K, and these rates give no reliable activation energy."}, "known_errors": "These calculations missed their check against measurements, in every method. On 31 measured rates of molecules in water, ωB97M-V's barriers are 13 kJ/mol (17%) off on average, which is over a hundredfold in rate. It orders 49 of 53 clearly different pairs of molecules' rates rightly, but its differences are about as far off as the measured ones are large. Against 19 etch rates of Si, Ge and their compounds, each taken as one site's barrier, it's 27 kJ/mol (30%) off, and orders only 16 of 21 clear pairs rightly, so it doesn't predict selectivities. Its 22 activation energies are 30 kJ/mol (51%) too low on average. No molecule tested an oxidation, fluoride's attack on Si, or any bond of Si or Ge but Si–O, and nothing tested HfO₂, ZrO₂, a low-k film or any III–V compound but AlN. For bonds of Ge, ωB97M-V rightly makes SiGe slower than Si in TMAH, but with a barrier 40 kJ/mol (46%) too high. That of Ge in H₂O₂ is 57 (83%) too high, which wrongly makes it slower than Si there, though it really etches far faster. In our own tests, three new searches in place of the one, with an earlier and less thorough way of following them up, moved 102 barriers by 4 kJ/mol (6%) on average, 13 of them by over 10, and by at most 26. Converging and vibrating the structures again in a triple-zeta basis on every atom moved 21 smaller cases' barriers by 1.2 kJ/mol (1.4%) on average, and by at most 4. The forces leave out the grid's response. Adding it, on a finer grid, moved 34 structures' free energies by 0.3 kJ/mol on average (0.4% of a typical barrier), and by at most 3.", "separate_reactants": {"about": "The zero of every level is the cluster alone at 1 mol/L, and the etchant together with its waters at 1 mol/L, each in the continuum. That leaves out the coming together of F⁻ and NH₄⁺ from a dilute bath, whose free energy is −6 kJ/mol by ωB97M-V at 1 mol/L, from three waters round each. The etchant's waters are arranged as in a further search, for forms with fewer hydrogen bonds, whose softer vibrations lower the free energy. ", "cluster": {"centre": "Ge2", "centre's_charge": 0.15, "centre's_neighbours": [{"atoms": "Ge2–H7", "group": "H, which leaves", "length_ang": 1.546, "bond_order": 0.97, "charge": -0.08}, {"atoms": "Ge2–Ge1", "group": "GeH₃", "length_ang": 2.437, "bond_order": 0.99, "charge": 0.28, "angle_from_the_leaving_atom": 110}, {"atoms": "Ge2–Ge3", "group": "GeH₃", "length_ang": 2.437, "bond_order": 0.99, "charge": 0.28, "angle_from_the_leaving_atom": 110}, {"atoms": "Ge2–H8", "group": "H", "length_ang": 1.546, "bond_order": 0.97, "charge": -0.08, "angle_from_the_leaving_atom": 107}], "highest_filled_eV": -9.348, "lowest_empty_eV": 1.337}, "etchant_with_its_waters": {"molecules": "F⁻ + NH₄⁺ + 3 H₂O", "highest_filled_eV": -11.274, "imaginary_modes_counted_as_real_per_cm": ["50i", "33i", "23i", "15i"]}}, "mechanism": "direct: no adduct of the new group was found to lie on the path", "lowest_path_found": [{"point": "the reactants' complex", "molecules": "Ge₃H₈ + F⁻ + NH₄⁺ + 3 H₂O", "free_energy_at_25_C_kJ_per_mol": {"ωB97M-V": 38.6, "PBE0-D3(BJ)": 33.5, "r²SCAN-D4": 37.4, "LC-ωPBE-D3(BJ)": 37.0, "ωB97M-V in C-PCM": 53.0}, "energy_without_thermal_terms_by_ωB97M-V_kJ_per_mol": -31.6, "centre": "Ge2", "centre's_charge": 0.14, "centre's_neighbours": [{"atoms": "Ge2–H4", "group": "H, which leaves", "length_ang": 1.544, "bond_order": 0.96, "charge": -0.08}, {"atoms": "Ge2–Ge1", "group": "GeH₃", "length_ang": 2.437, "bond_order": 0.99, "charge": 0.27, "angle_from_the_leaving_atom": 110}, {"atoms": "Ge2–Ge3", "group": "GeH₃", "length_ang": 2.436, "bond_order": 1.0, "charge": 0.27, "angle_from_the_leaving_atom": 110}, {"atoms": "Ge2–H13", "group": "H", "length_ang": 1.546, "bond_order": 0.97, "charge": -0.07, "angle_from_the_leaving_atom": 107}], "imaginary_modes_counted_as_real_per_cm": ["6i"]}, {"point": "saddle 1", "what": "Between the two ends of its descents, Ge2–F5 forms, Ge2–H4 breaks and H20 moves from N6 to H4.", "unstable_mode_per_cm": "1054i", "that_mode_mostly_changes": ["N6–H20", "H4–H20"], "free_energy_at_25_C_kJ_per_mol": {"ωB97M-V": 161.1, "PBE0-D3(BJ)": 151.0, "r²SCAN-D4": 146.1, "LC-ωPBE-D3(BJ)": 165.2, "ωB97M-V in C-PCM": 169.0}, "energy_without_thermal_terms_by_ωB97M-V_kJ_per_mol": 110.5, "centre": "Ge2", "centre's_charge": 0.52, "centre's_neighbours": [{"atoms": "Ge2–H4", "group": "H₂, which leaves", "length_ang": 2.079, "bond_order": 0.23, "charge": -0.27}, {"atoms": "Ge2–Ge1", "group": "GeH₃", "length_ang": 2.44, "bond_order": 0.96, "charge": 0.27, "angle_from_the_leaving_atom": 83}, {"atoms": "Ge2–Ge3", "group": "GeH₃", "length_ang": 2.44, "bond_order": 0.97, "charge": 0.27, "angle_from_the_leaving_atom": 84}, {"atoms": "Ge2–F5", "group": "F", "length_ang": 1.906, "bond_order": 0.45, "charge": -0.68, "hydrogen_bonds_accepted": 0, "angle_from_the_leaving_atom": 177}, {"atoms": "Ge2–H13", "group": "H", "length_ang": 1.542, "bond_order": 0.94, "charge": -0.09, "angle_from_the_leaving_atom": 82}], "other_changing_bonds": [{"atoms": "H4–H20", "length_ang": 0.999, "bond_order": 0.46}, {"atoms": "N6–H20", "length_ang": 1.35, "bond_order": 0.4}]}, {"point": "the products' complex", "molecules": "Ge₃H₈OF⁻ + NH₄⁺ + H₂ + 2 H₂O", "free_energy_at_25_C_kJ_per_mol": {"ωB97M-V": 56.3, "PBE0-D3(BJ)": 65.8, "r²SCAN-D4": 54.3, "LC-ωPBE-D3(BJ)": 63.6, "ωB97M-V in C-PCM": 46.8}, "energy_without_thermal_terms_by_ωB97M-V_kJ_per_mol": 11.6, "centre": "Ge2", "centre's_charge": 0.57, "centre's_neighbours": [{"atoms": "Ge2–H4", "group": "H₂, which leaves", "length_ang": 3.859, "bond_order": 0, "charge": -0.0}, {"atoms": "Ge2–Ge1", "group": "GeH₃", "length_ang": 2.435, "bond_order": 0.96, "charge": 0.25}, {"atoms": "Ge2–Ge3", "group": "GeH₃", "length_ang": 2.431, "bond_order": 0.96, "charge": 0.27}, {"atoms": "Ge2–F5", "group": "F", "length_ang": 2.401, "bond_order": 0.16, "charge": -0.73, "hydrogen_bonds_accepted": 1}, {"atoms": "Ge2–O7", "group": "OH", "length_ang": 1.918, "bond_order": 0.59, "charge": -0.88, "hydrogen_bonds_accepted": 1}, {"atoms": "Ge2–H13", "group": "H", "length_ang": 1.536, "bond_order": 0.94, "charge": -0.09}], "imaginary_modes_counted_as_real_per_cm": ["23i", "10i"]}], "barrier": {"at_25_C_kJ_per_mol": {"ωB97M-V": 161.1, "PBE0-D3(BJ)": 151.0, "r²SCAN-D4": 146.1, "LC-ωPBE-D3(BJ)": 165.2, "ωB97M-V in C-PCM": 169.0}, "range_over_the_methods_kJ_per_mol": 22.9, "that_range_as_percent_of_ωB97M-V's_barrier": 14, "by_ωB97M-V_it_runs": "from the separate reactants to saddle 1", "its_parts_by_ωB97M-V_kJ_per_mol": {"energy_in_a_vacuum": 67.2, "the_continuum": 43.4, "zero_point_energy": -6.9, "thermal_enthalpy": -0.7, "minus_T_times_entropy": 58.1}, "the_same_rise_by_the_structures'_B3LYP-D4_kJ_per_mol": 164.8}, "rates": [{"celsius": 25, "barrier_by_ωB97M-V_kJ_per_mol": 161.1, "log10_of_the_rate_per_second_with_1_mol_per_L_of_etchant_with_its_parts_together": {"ωB97M-V": -15.4, "PBE0-D3(BJ)": -13.7, "r²SCAN-D4": -12.8, "LC-ωPBE-D3(BJ)": -16.2, "ωB97M-V in C-PCM": -16.8}}, {"celsius": 80, "barrier_by_ωB97M-V_kJ_per_mol": 171.5, "log10_of_the_rate_per_second_with_1_mol_per_L_of_etchant_with_its_parts_together": {"ωB97M-V": -12.5, "PBE0-D3(BJ)": -11.0, "r²SCAN-D4": -10.3, "LC-ωPBE-D3(BJ)": -13.1, "ωB97M-V in C-PCM": -13.7}}], "net_reaction": {"about": "That bond's reaction with the neutral reagent, between separate molecules in the continuum with no explicit water, each at 1 mol/L but for water, which is pure. Against eight measured equilibria, ωB97M-V's net reactions are 28 kJ/mol (109%) too favourable for the four in which HF replaces a borate's OH, and 6 (47%) off on average for the rest. Against the NBS tables (Wagman et al., J. Phys. Chem. Ref. Data 11, Suppl. 2, 1982), ωB97M-V in SMD hydrates a lone HF 14 kJ/mol (43%) too weakly, and a water 4 kJ/mol (16%) too strongly, which by itself makes the side with HF too high.", "smiles": "F + [GeH3][GeH2][GeH3] >> [F][GeH]([GeH3])[GeH3] + [H][H]", "free_energy_at_25_C_kJ_per_mol": {"ωB97M-V": -27.2, "PBE0-D3(BJ)": -18.7, "r²SCAN-D4": -31.8, "LC-ωPBE-D3(BJ)": -21.8, "CCSD(T)": -19.0, "ωB97M-V in C-PCM": -24.4}, "energy_without_thermal_terms_by_ωB97M-V_kJ_per_mol": -21.5}, "starts_in_the_search": 10640, "series": ["Ge–H, with H or GeH₃ on the centre, in which what changes is the number of GeH₃ groups on the centre", "MH–H with two M′H₃ groups, in which what changes is the elements M and M′", "GeH(GeH₃)₂–H with each etchant"], "structures_ang": {"the separate cluster": ["Ge 0.078 -1.775 1.013", "Ge -0.942 0.286 0.205", "Ge 0.616 1.564 -1.163", "H 1.325 -1.458 1.865", "H -0.905 -2.591 1.881", "H 0.518 -2.656 -0.175", "H -2.202 -0.053 -0.624", "H -1.400 1.145 1.406", "H -0.028 2.865 -1.689", "H 1.074 0.728 -2.376", "H 1.867 1.945 -0.344"], "the reactants' complex": ["Ge -2.286 1.226 1.374", "Ge -0.678 1.818 -0.360", "Ge -1.380 0.895 -2.504", "H 0.726 1.292 0.008", "F 2.134 -1.723 -0.662", "N -0.301 -2.021 0.221", "O 2.739 -0.372 1.475", "O 2.369 0.126 -2.487", "O 0.408 -0.984 2.790", "H -1.702 1.439 2.788", "H -2.706 -0.252 1.248", "H -3.553 2.097 1.242", "H -0.582 3.357 -0.463", "H -2.838 1.304 -2.801", "H -1.316 -0.646 -2.471", "H -0.495 1.392 -3.666", "H 0.670 -1.940 -0.216", "H -0.241 -1.651 1.194", "H -0.606 -2.999 0.240", "H -0.978 -1.471 -0.317", "H 2.713 0.560 1.211", "H 2.553 -0.879 0.634", "H 1.851 0.870 -2.148", "H 2.270 -0.581 -1.794", "H 1.267 -0.688 2.395", "H -0.036 -0.168 3.069"], "saddle 1": ["Ge 1.494 1.676 -1.385", "Ge 2.010 -0.402 -0.215", "Ge 1.018 -2.495 -0.981", "H 0.143 -0.086 0.643", "F 3.763 -0.662 -0.917", "N -0.458 -1.327 2.545", "O -1.027 2.262 1.516", "O -2.551 2.376 -0.863", "O -2.081 -0.341 -0.781", "H 0.132 1.560 -2.094", "H 2.578 1.960 -2.447", "H 1.442 2.866 -0.408", "H 2.462 -0.324 1.257", "H 2.106 -3.438 -1.537", "H 0.278 -3.214 0.164", "H 0.004 -2.203 -2.106", "H -0.484 -0.727 3.374", "H -1.387 -1.736 2.408", "H 0.209 -2.085 2.709", "H -0.108 -0.613 1.453", "H -0.507 1.470 1.287", "H -1.580 2.405 0.716", "H -2.428 1.400 -0.953", "H -1.964 2.756 -1.535", "H -1.257 -0.294 -0.251", "H -1.808 -0.787 -1.598"], "the products' complex": ["Ge -1.796 1.354 -0.228", "Ge -0.316 -0.342 -1.154", "Ge -1.332 -2.079 -2.519", "H 2.096 -2.260 1.170", "F -1.382 -1.610 0.583", "N -0.101 -0.682 2.607", "O 0.713 0.687 -2.403", "O 1.740 2.536 -0.727", "O 1.647 1.441 1.804", "H -3.267 0.899 -0.339", "H -1.499 1.633 1.260", "H -1.657 2.691 -0.996", "H 0.910 -0.754 -0.325", "H -1.038 -1.863 -4.022", "H -0.801 -3.474 -2.126", "H -2.863 -2.080 -2.330", "H -0.653 -1.095 1.772", "H -0.751 -0.291 3.296", "H 0.539 0.073 2.277", "H 0.452 -1.416 3.059", "H 0.145 1.087 -3.079", "H 2.472 -2.704 1.661", "H 1.133 3.291 -0.736", "H 1.370 1.905 -1.405", "H 1.667 1.804 0.883", "H 2.572 1.248 2.016"]}, "run_times": ["search by a learned potential (OrbMol-v2) plus a model of solvation (26 atoms): 1,028 s on 32 vCPUs (AMD EPYC).", "convergence of saddles, with the descents to their ends, by B3LYP-D4 in C-PCM water, in PySCF, 3 runs (26 atoms): 79 to 677 s each on 8 vCPUs (AMD EPYC, Intel Xeon).", "relaxation of the lowest candidates by B3LYP-D4 in C-PCM water, in PySCF, 2 runs (26 atoms): 523 to 602 s each on 8 vCPUs (AMD EPYC).", "vibrations by B3LYP-D4 in C-PCM water, in PySCF, 3 runs (26 atoms): 832 to 1,027 s each on 16 vCPUs (AMD EPYC, Intel Xeon).", "search by a learned potential (OrbMol-v2) plus a model of solvation, 3 runs (11 to 15 atoms): 69 to 397 s each on 16 vCPUs (AMD EPYC).", "relaxation of the lowest candidates by B3LYP-D4 in C-PCM water, in PySCF, 5 runs (2 to 15 atoms): 12 to 152 s each on 4 vCPUs (AMD EPYC).", "vibrations by B3LYP-D4 in C-PCM water, in PySCF, 5 runs (2 to 15 atoms): 4 to 311 s each on 4 vCPUs (AMD EPYC).", "search by a learned potential (OrbMol-v2) plus a model of solvation, 2 runs (2 atoms): 11 to 13 s each on 4 vCPUs (AMD EPYC).", "def2-TZVPD single points in PySCF, in four functionals in SMD water, and in ωB97M-V also in C-PCM and a vacuum, 8 runs (2 to 26 atoms): 5 to 1,007 s each on 4 vCPUs (AMD EPYC, Intel Xeon)."]}